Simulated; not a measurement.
{"material": "amorphous B₅₀Si₂₉Zn₁₄P₇ oxide", "nominal_atomic_percent": {"B": 18.9, "O": 62.19, "P": 2.65, "Si": 10.96, "Zn": 5.29}, "how_its_cells_were_made": "The learned potential PET-MAD-S 1.6 cooled 6 melts of about 100 atoms (starting temperature 3700 to 4300 K) at 100 to 120 K/ps, with its pressure corrected to DFT's, to 45% of their starting temperature, and then to 300 K in a few ps. VASP, in r²SCAN+rVV10 without spin, then relaxed each glass's atoms and volume at 0 K. Springs kept the hot anions from pairing. So fast a quench leaves more disorder than a real glass has, and the composition may really crystallise or unmix.", "cell": "Number 5 of 6. One cell's values scatter about the glass's.", "atoms_in_the_cell": {"B": 18, "O": 60, "P": 2, "Si": 11, "Zn": 6}, "structure": {"method": "A learned potential's quench, last relaxed in r²SCAN+rVV10 by our DFT code.", "cubic_cell_side_angstrom": 11.012, "positions_angstrom": {"B": [[6.92, 7.62, 1.1], [9.31, 4.9, 8.68], [2.82, 1.49, 8.99], [3.28, 7.07, 6.03], [8.63, 5.61, 7.17], [4.47, 0.08, 7.4], [5.04, 10.36, 5.23], [10.9, 9.56, 9.45], [3.23, 9.27, 1.8], [7.77, 5.44, 1.92], [2.52, 3.6, 10.27], [4.22, 0.09, 3.08], [4.63, 7.89, 0.38], [1.38, 7.86, 2.49], [8.26, 1.14, 5.75], [4.72, 8.74, 6.82], [0.88, 5.78, 3.81], [6.76, 5.6, 5.99]], "O": [[9.62, 1.67, 11.0], [10.97, 2.04, 3.05], [8.16, 8.12, 0.7], [2.27, 2.9, 2.1], [6.37, 5.2, 7.24], [0.3, 8.35, 1.89], [8.07, 6.06, 6.01], [1.01, 8.9, 9.1], [4.32, 3.91, 6.31], [1.21, 3.79, 9.96], [5.78, 2.87, 8.28], [8.61, 1.17, 2.24], [4.92, 2.81, 1.55], [9.0, 6.23, 8.39], [5.82, 8.39, 0.84], [11.01, 3.9, 1.22], [8.97, 4.27, 7.5], [5.04, 10.32, 3.87], [6.79, 6.42, 1.7], [8.6, 10.9, 6.24], [7.26, 4.14, 1.98], [1.5, 1.02, 9.16], [3.3, 6.03, 5.18], [0.28, 6.37, 4.89], [1.49, 6.51, 2.85], [4.38, 7.41, 6.77], [7.91, 1.28, 8.75], [10.63, 8.45, 6.45], [7.13, 2.03, 0.43], [4.42, 0.28, 5.97], [7.64, 9.11, 9.24], [8.92, 1.71, 4.71], [10.2, 10.6, 3.73], [2.14, 7.86, 6.15], [4.06, 4.03, 3.68], [1.09, 10.97, 6.86], [0.67, 6.23, 7.53], [5.83, 0.22, 7.9], [4.64, 6.76, 10.63], [10.04, 9.09, 10.39], [2.47, 8.7, 2.77], [10.5, 10.74, 8.8], [4.3, 5.01, 8.74], [5.58, 9.22, 5.87], [7.21, 1.86, 6.29], [5.94, 5.5, 4.91], [10.69, 1.92, 7.68], [9.72, 4.23, 9.79], [4.04, 9.61, 7.64], [3.22, 2.53, 9.8], [3.73, 10.54, 1.94], [9.06, 5.69, 2.01], [0.1, 6.17, 10.82], [3.47, 8.54, 0.65], [5.89, 4.38, 10.76], [3.19, 4.57, 10.99], [0.8, 4.42, 3.71], [8.05, 10.73, 0.33], [3.96, 1.37, 3.44], [3.57, 0.93, 8.08]], "P": [[8.41, 1.18, 0.72], [0.47, 0.7, 8.02]], "Si": [[6.3, 3.37, 0.96], [8.42, 9.3, 10.59], [4.42, 4.85, 4.98], [6.66, 1.62, 7.81], [0.05, 4.57, 10.79], [9.75, 1.08, 3.46], [4.54, 5.2, 10.33], [5.16, 4.21, 7.65], [0.76, 3.32, 2.53], [0.56, 7.17, 6.25], [3.77, 2.78, 2.69]], "Zn": [[0.55, 7.0, 9.21], [9.47, 2.25, 9.14], [10.05, 7.12, 1.39], [7.86, 10.32, 7.89], [2.06, 9.4, 7.5], [10.13, 9.86, 5.39]]}}, "density": {"method": "The volume that VASP's r²SCAN+rVV10 gave after the learned potential's quench.", "known_error": "It was 4% from the measured density (root mean square) in 45 oxide glasses and dense films.", "g_per_cm3": 2.38}, "thermal_conductivity": {"method": "Calculated by the harmonic theory of Allen and Feldman, in r²SCAN+rVV10 without spin, by our plane-wave PAW DFT code. That relaxed the cell's atoms again at its volume, to 0.003 eV/Å, and found its force constants by perturbation theory, at 500 eV and Γ. They were interpolated to 4×4×4 wavevectors, with the long-ranged forces of the Born charges. A mode's diffusivity sums its couplings to the others by the heat flux, and we gave that sum's delta function a Gaussian's standard deviation of 1.8 meV, which is four spacings of the lower half of the modes. The modes have Bose–Einstein statistics, and the structure is frozen at every temperature. Anharmonicity, the long free paths of sound waves, any electrons' heat and a film's interfaces are left out.", "known_error": "It usually reads low, and it failed its check on films. For about 55 bulk oxide glasses at room temperature, it gave a median 0.8 of the measured value, and 0.65 to 1.1 for eight in ten. About a quarter of those were measured as diffusivities, which we multiplied by our own heat capacities. For 19 oxide and nitride films the median was 0.8 too, but that range was 0.5 to 1.6, and it predicted the changes between one laboratory's films no better than assuming none. In–Zn and In–Ga–Zn oxides read 0.45 to 0.75, and no oxide of Hf or Zr could be checked. Other temperatures are nearly unchecked, and the cold values can be much lower still, as Si₃N₄'s was at 100 K.", "at_300_k_w_per_m_k": 0.57, "along_x_y_and_z_at_300_k_w_per_m_k": [0.58, 0.612, 0.517], "by_temperature_w_per_m_k": {"100 K": 0.305, "150 K": 0.399, "200 K": 0.47, "250 K": 0.525, "300 K": 0.57, "400 K": 0.636, "500 K": 0.682, "600 K": 0.714}}, "dielectric_response": {"method": "Perturbation theory in r²SCAN+rVV10 by our DFT code, on a shifted 2×2×2 mesh, with the ions' part from the harmonic modes at Γ. One soft mode can dominate that part in a cell.", "known_error": "These weren't themselves checked against measurements. In 356 oxide cells both constants were a median 2% above those of a method in VASP, whose static constant erred by about 25% against measured oxides. That one was 1.6 to 1.8 times too high for five of nine films with much La or Zr, and only 0.4 to 0.6 of the four highest measured constants, those of Nb₂O₅, SrTa₂O₆, LaLuO₃ and a bismuth borate.", "electronic_dielectric_constant": 2.25, "static_dielectric_constant": 4.51, "mean_born_charges_e": {"B": 2.15, "O": -1.55, "P": 3.46, "Si": 3.27, "Zn": 1.91}}, "run_times": ["r²SCAN+rVV10 relaxation, perturbation theory with a field and Allen–Feldman sums in our DFT code (97 atoms): 403 s on 16 vCPUs (AMD EPYC)."]}